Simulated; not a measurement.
{"formula": "YMgPd6", "space_group": "P4/mmm", "property": "electric field gradients and quadrupole couplings", "method": {"name": "r²SCAN", "program": "our DFT code", "known_error": "In our tests on 74 crystals, 83 quadrupole couplings of various elements lay typically 10% from the measured ones, and within 25% four times in five, though small ones can be far off."}, "notes": ["The gradients are for atoms at rest. Vzz is the tensor's principal value of largest size. A coupling is the size of eQVzz/h, for the isotope's tabulated quadrupole moment Q (Stone, IAEA, INDC(NDS)-0833, 2021). A site's number counts its element's sites in the structure's order."], "caution": "Some of these results are doubtful; see the notes after them.", "structure": {"cell": {"a": 4.044, "c": 7.936}, "sites": [["Y", "1a", 0, 0, 0], ["Mg", "1b", 0, 0, 0.5], ["Pd", "1c", 0.5, 0.5, 0], ["Pd", "1d", 0.5, 0.5, 0.5], ["Pd", "4i", 0, 0.5, 0.2615]], "relaxed_in": "r²SCAN", "starting_structure": "a calculated one from the Alexandria database"}, "values": {"sites": {"Y": {"Vzz_1e21_V_per_m2": -0.48, "asymmetry": 0.0}, "Mg": {"Vzz_1e21_V_per_m2": -0.12, "asymmetry": 0.0, "Vzz_axis": "along c", "isotope": "25Mg", "quadrupole_coupling_size_MHz": 0.557, "highest_NQR_line_MHz": 0.167}, "Pd1": {"Vzz_1e21_V_per_m2": -11.7, "asymmetry": 0.0, "isotope": "105Pd", "quadrupole_coupling_size_MHz": 187, "highest_NQR_line_MHz": 56.1}, "Pd2": {"Vzz_1e21_V_per_m2": -2.31, "asymmetry": 0.0, "isotope": "105Pd", "quadrupole_coupling_size_MHz": 36.9, "highest_NQR_line_MHz": 11.1}, "Pd3": {"Vzz_1e21_V_per_m2": -6.69, "asymmetry": 0.18, "isotope": "105Pd", "quadrupole_coupling_size_MHz": 107, "highest_NQR_line_MHz": 31.8}}}, "ground_state": {"method": "r²SCAN", "program": "our DFT code", "energy_above_hull_meV_per_atom": 16, "magnetic_order": "none"}, "notes_on_the_results": {"notes": ["The gradient at Pd1, Pd2 and Pd3 is what is left of large parts that cancel. In our repeats of gradients over 0.3 × 10²¹ V/m² that passed our other checks, our DFT code's and VASP's sizes differed by over a quarter at 3 of 36 sites of Pd and 12 of 55 of Pt.", "At Y, Pd1, Pd2 and Pd3, a coarser mesh of k-points may change the gradient by up to a quarter, or by 0.04 × 10²¹ V/m² where it is small."]}, "run_times": {"this_property": ["Our DFT code, r²SCAN single point with electric field gradients (8 atoms, 3,072 k-points): 14 s on 16 vCPUs (AMD EPYC).", "Our DFT code, r²SCAN single point with electric field gradients (8 atoms, 1,440 k-points): 27 s on 4 vCPUs (AMD EPYC).", "Together these used 5.5 vCPU-minutes."]}}